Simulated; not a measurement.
{"formula": "La4RuIn2", "space_group": "P2_1/m", "property": "plasma frequency and Fermi velocity", "method": {"name": "r²SCAN", "program": "The DFT code and BoltzTraP2 26.3.1", "known_error": "In our tests on 28 metals, its plasma frequencies missed the measured ones by 13% in the median and were mostly too high, most of all in the magnets Fe and FeSn, at 1.7 and 2.6 times the measured."}, "notes": ["BoltzTraP2 interpolated the bands from 2740 irreducible k-points. The sums over the Fermi surface are at 300 K, without spin–orbit coupling. The plasma frequency is Drude's, unscreened. All electrons are taken to have one mean free path λ, which isn't calculated. Correlations that make electrons heavier are left out."], "structure": {"cell": {"a": 7.536, "b": 7.192, "c": 8.637, "beta": 112.62}, "sites": [["La", "2e", 0.1843, 0.25, 0.3347], ["La", "2e", 0.7934, 0.25, 0.9156], ["La", "4f", 0.368, 0.5173, 0.698], ["Ru", "2e", 0.5992, 0.25, 0.6103], ["In", "2e", 0.2736, 0.25, 0.985], ["In", "2e", 0.9764, 0.25, 0.6203]], "relaxed_in": "r²SCAN", "starting_structure": "a calculated one from the Alexandria database"}, "values": {"plasma_frequency_eV": 1.54, "rms_fermi_velocity_1e5_m_per_s": 2.0, "resistivity_times_mean_free_path_1e-16_ohm_m2": 45.7, "lowest_plasma_frequency_eV": 1.39, "highest_plasma_frequency_eV": 1.64, "resistivity_times_mean_free_path_along_best_axis_1e-16_ohm_m2": 39.7, "resistivity_times_mean_free_path_along_worst_axis_1e-16_ohm_m2": 55.0}, "ground_state": {"method": "r²SCAN", "program": "dft", "energy_above_hull_meV_per_atom": 76, "magnetic_order": "none"}, "notes_on_the_results": {"notes": ["The plasma frequency is 1.64 eV along b, 1.59 at 17° from the normal to the bc plane and 1.39 at 17° from c, with a root mean square of 1.54. On their own k-mesh, these sums have 0.70 states per eV and atom at the Fermi level.", "The resistivity times λ is 39.7 × 10⁻¹⁶ Ω m² along b, 44.9 at 14° from the normal to the bc plane and 55.0 at 14° from c, with a harmonic mean of 45.7."]}, "run_times": {"this_property": ["r²SCAN single point with band energies, 10 runs (14 atoms, 120 k-points): from 25 s (bands at 56 k-points) to 3.5 min (bands at 1,370 k-points) on 16 vCPUs (Intel Xeon), summing to 16 min.", "BoltzTraP2, band interpolation and Boltzmann transport, 5 runs (14 atoms, 8 bands): from 2 s (56 irreducible k-points) to 33 s (2,740 irreducible k-points) on 4 vCPUs, summing to 47 s.", "Together these used 4.2 vCPU-hours."]}}